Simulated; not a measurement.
{"formula": "Cu2ZnGeTe4", "space_group": "I-4", "property": "Seebeck coefficient against doping and temperature", "of": {"carriers": "electrons"}, "method": {"name": "Boltzmann equation at a constant relaxation time, on HSE06's bands with spin–orbit coupling, as our own script fitted them to its levels and r²SCAN's", "program": "The DFT code and BoltzTraP2 26.3.1", "known_error": "In our tests on five undoped semimetals at 300 K, it had the wrong sign in two, and missed the measured coefficients by 8 to 79 μV/K, while it gave another, Fe₂VAl, a false gap of about 1 eV. Our only test on a doped crystal whose bands overlap by over 0.1 eV in r²SCAN was Cu₃SbSe₄, which is really a semiconductor, and there it missed measured coefficients by up to 370 μV/K."}, "notes": ["BoltzTraP2 interpolated the bands from 253 k-points that symmetry leaves distinct, and misses further points near the edges by about 2 meV.", "The undoped values hang on the gap, and the coefficient above all on the assumption that electrons and holes have the same relaxation time. At 300 K they hold only for a perfect crystal, since a real one's defects can outnumber so few carriers.", "Each mass is that of one parabolic band with as many electrons and the same conductivity or Seebeck coefficient. Those are of the electrons alone, and count the undoped crystal's own among them.", "The values without an axis are for grains of all orientations side by side.", "While one sign of carrier conducts, the coefficient depends on how the relaxation time changes with energy, and not on its length. The second set of values has scattering in proportion to the density of states, which in doped crystals missed measurements by more, nearly always falling short, and sometimes had the wrong sign.", "Doping only moves the Fermi level in the static crystal's bands, which is crude at 10²¹ per cm³. Phonon drag and polarons are left out, and whether the crystal can be so doped or so heated isn't calculated.", "The remaining notes are on the crystal's structure and ground state.", "r²SCAN+rVV10 puts Cu's and Ag's filled d levels too high, so such a compound's gap is typically 0.6 to 1.1 eV too narrow, and can close."], "caution": "Some of these results are doubtful; see the notes after them.", "structure": {"cell": {"a": 5.992, "c": 11.922}, "sites": [["Cu", "2a", 0, 0, 0], ["Cu", "2c", 0, 0.5, 0.25], ["Zn", "2b", 0, 0, 0.5], ["Ge", "2d", 0, 0.5, 0.75], ["Te", "8g", 0.239, 0.2491, 0.1236]], "relaxed_in": "r²SCAN+rVV10", "starting_structure": "a calculated one from the Materials Project"}, "values": {"net_doping_per_cm3": [1e+18, 1e+19, 1e+20, 1e+21], "seebeck_coefficient_microvolt_per_K": {"300 K": [-374, -189, -65, -32], "600 K": [-284, -281, -125, -60], "900 K": [-62, -241, -179, -82]}, "seebeck_coefficient_with_scattering_by_density_of_states_microvolt_per_K": {"300 K": [-316, -134, -27, 18], "600 K": [-279, -213, -58, 31], "900 K": [-101, -196, -92, 25]}, "seebeck_coefficient_by_axis_microvolt_per_K": {"a": {"300 K": [-376, -191, -68, -34], "600 K": [-298, -286, -130, -65], "900 K": [-89, -257, -187, -89]}, "c": {"300 K": [-370, -184, -58, -19], "600 K": [-248, -269, -108, -33], "900 K": [6, -196, -152, -47]}}, "conductivity_over_relaxation_time_1e18_per_ohm_m_s": {"300 K": [0.11, 1.0, 8.5, 42], "600 K": [0.15, 0.91, 7.8, 40], "900 K": [0.67, 1.0, 6.7, 37]}, "conductivity_over_relaxation_time_by_axis_1e18_per_ohm_m_s": {"a": {"300 K": [0.11, 1.1, 9.4, 53], "600 K": [0.16, 0.99, 8.7, 50], "900 K": [0.71, 1.1, 7.7, 46]}, "c": {"300 K": [0.094, 0.9, 6.8, 20], "600 K": [0.13, 0.76, 6.0, 19], "900 K": [0.58, 0.81, 4.9, 18]}}, "undoped_seebeck_coefficient_microvolt_per_K": {"300 K": -110, "600 K": -56, "900 K": -26}, "undoped_seebeck_coefficient_with_scattering_by_density_of_states_microvolt_per_K": {"300 K": -260, "600 K": -135, "900 K": -78}, "undoped_seebeck_coefficient_by_axis_microvolt_per_K": {"a": {"300 K": -126, "600 K": -78, "900 K": -54}, "c": {"300 K": -73, "600 K": -4, "900 K": 41}}, "undoped_conductivity_over_relaxation_time_1e18_per_ohm_m_s": {"300 K": 0.001, "600 K": 0.11, "900 K": 0.66}, "undoped_conductivity_over_relaxation_time_by_axis_1e18_per_ohm_m_s": {"a": {"300 K": 0.0011, "600 K": 0.11, "900 K": 0.7}, "c": {"300 K": 0.00096, "600 K": 0.099, "900 K": 0.58}}, "undoped_carriers_of_each_sign_per_cm3": {"300 K": 5700000000000000.0, "600 K": 6.7e+17, "900 K": 4.7e+18}, "fermi_level_above_the_conduction_band_bottom_eV": {"300 K": [-0.05, 0.02, 0.16, 0.45], "600 K": [-0.14, -0.03, 0.14, 0.43], "900 K": [-0.17, -0.1, 0.1, 0.4]}, "conductivity_mass_in_electron_masses": {"300 K": [0.27, 0.28, 0.33, 0.68], "600 K": [0.31, 0.31, 0.36, 0.71], "900 K": [0.37, 0.37, 0.42, 0.77]}, "seebeck_mass_in_electron_masses": {"300 K": [0.4, 0.4, 0.48, 1.1], "600 K": [0.44, 0.45, 0.51, 1.0], "900 K": [0.52, 0.52, 0.58, 0.96]}, "highest_power_factor_over_relaxation_time_1e10_W_per_m_K2_s": {"300 K": 4.2, "600 K": 14, "900 K": 25}, "doping_at_that_power_factor_per_cm3": {"300 K": 1e+21, "600 K": 1e+21, "900 K": 7e+20}, "seebeck_coefficient_at_that_power_factor_microvolt_per_K": {"300 K": -32, "600 K": -60, "900 K": -94}, "with_a_coefficient_of_at_least_100_microvolt_per_K": {"highest_power_factor_over_relaxation_time_1e10_W_per_m_K2_s": {"300 K": 4.1, "600 K": 12, "900 K": 25}, "doping_at_that_power_factor_per_cm3": {"300 K": 3e+19, "600 K": 1e+20, "900 K": 5e+20}, "seebeck_coefficient_at_that_power_factor_microvolt_per_K": {"300 K": -120, "600 K": -119, "900 K": -101}}, "gap_of_these_bands_eV": 0.37}, "ground_state": {"method": "r²SCAN+rVV10", "program": "dft", "energy_above_hull_meV_per_atom": 11, "magnetic_order": "none"}, "notes_on_the_results": {"notes": ["The bands are r²SCAN's, corrected by a fit to HSE06's own levels at 35 k-points. Near the edges the fit misses a point that is left out of it by about 5 meV, on average.", "The bands have a gap of 0.37 eV, against an overlap of 0.10 eV in r²SCAN with spin–orbit coupling. HSE06 was made self-consistent on a thin k-mesh, which can widen a narrow gap by about 0.05 eV.", "Within 0.3 eV of their bottom, the conduction bands have minima at the zone-boundary point k = (0.5, 0.5, 0) (2 valleys) and at Γ (one valley, 0.19 eV higher). Here k is in the reciprocal axes of the conventional cell. Valleys with a barrier of under 15 meV between them count as one.", "If the real crystal has a gap, even HSE06 may leave it too narrow or closed, since the structure was relaxed without one, which can move the bonds that set it.", "The undoped crystal's own electrons and holes change the coefficient by 10 μV/K or more up to 10¹⁸ per cm³ at 600 K and up to 10¹⁹ at 900 K, and the second set's often at heavier doping and lower temperature too. Those values hang on the gap, and on giving electrons and holes the same relaxation time.", "The highest power factor is sought among the dopings of 10¹⁷ to 10²¹ per cm³ that give the coefficient the carriers' own sign, and leave the Fermi level within 0.5 eV of the gap. At 300 and 600 K it is still rising at one of those limits. At 300, 600 and 900 K its coefficient is under 100 μV/K in size, so the carriers' own conduction of heat would leave a poor thermoelectric."]}, "run_times": {"this_property": ["r²SCAN single point, 2 runs (8 atoms): 5 s (4×4×4 k-mesh) and 19 s (432 k-points) on 4 vCPUs (AMD EPYC).", "r²SCAN single point with band energies (8 atoms, 200 k-points, bands at 162 k-points): 16 s on 16 vCPUs (AMD EPYC).", "r²SCAN single point with band energies, 2 runs (8 atoms, 200 k-points): 12 s (bands at 3 k-points) and 38 s (bands at 22 k-points) on 4 vCPUs (AMD EPYC).", "r²SCAN+SOC single point with band energies, 8 runs (8 atoms, 245 k-points): from 39 s (bands at 3 k-points) to 1.8 min (bands at 118 k-points) on 16 vCPUs (AMD EPYC), summing to 8.6 min.", "Gaussian-process model of a hybrid's correction to the bands, 3 runs: 1 to 2 s each on 4 vCPUs (AMD EPYC), summing to 4 s.", "HSE06+SOC single point with band energies, 2 runs (8 atoms, 16 k-points, light settings): 6.8 min (bands at 18 k-points) and 16 min (bands at 12 k-points) on 16 vCPUs.", "BoltzTraP2, band interpolation and Boltzmann transport (8 atoms, 8 bands, 253 irreducible k-points): 10 s on 4 vCPUs (AMD EPYC).", "BoltzTraP2, band interpolation and search for valleys (8 atoms, 8 bands, 253 irreducible k-points): 8 s on 4 vCPUs (AMD EPYC).", "Together these used 8.5 vCPU-hours."]}}